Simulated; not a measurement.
{"material": "SrAg5", "structure_type": "space group P6/mmm", "space_group": "P6/mmm (191)", "method": "Plane-wave PAW DFT, on a perfect, fully ordered crystal. r²SCAN, PBEsol and RPBE each relaxed it at 0 K within its space group, and searched its primitive cell for a lower electronic or magnetic state. Each keeps its own lattice. The main method is r²SCAN, whose lattice and moments any further method takes, with no such search. Spin–orbit coupling is left out unless it's named. The linearised Boltzmann equation was solved with harmonic phonons and their couplings from density-functional perturbation theory. It leaves out thermal expansion, anharmonicity, defects, and scattering by other electrons or by spins. A mean resistivity is that of the mean conductivity. A mean free path is the Fermi surface's ρλ over the resistivity, unless it's weighted by the current.", "lab_check": "This method missed its lab check. At room temperature the main method differed from the measured phonon-limited resistivities of 10 compounds by a factor of 1.6 on average (7 too low). Studies of one compound can differ by 70%. It differed from 16 less certain values, most of which include defects' resistance, by a factor of 1.9 on average (15 too low).", "conventional_cell_by_method": {"r²SCAN": {"a_A": 5.7015, "c_A": 4.6088}, "PBEsol": {"a_A": 5.626, "c_A": 4.5636}, "RPBE": {"a_A": 5.8522, "c_A": 4.7369}}, "primitive_cell_in_r²SCAN": {"vectors_A": [[5.7015, 0.0, 0.0], [-2.8507, 4.9376, 0.0], [0.0, 0.0, 4.6088]], "fractional_sites": [["Sr", 0.0, 0.0, 0.0], ["Ag", 0.3333, 0.6667, 0.0], ["Ag", 0.6667, 0.3333, 0.0], ["Ag", 0.5, 0.0, 0.5], ["Ag", 0.0, 0.5, 0.5], ["Ag", 0.5, 0.5, 0.5]]}, "by_method": {"r²SCAN": {"resistivity_uohm_cm": {"295 K": {"along a": 10.3, "along c": 4.59, "mean": 7.27}, "373 K": {"along a": 13.0, "along c": 5.83, "mean": 9.23}, "673 K": {"along a": 23.7, "along c": 10.6, "mean": 16.8}}, "at_295_K": {"mean_free_path_nm": {"along a": 14.8, "along c": 17.8}, "current_weighted_mean_free_path_nm": {"along a": 16.5, "along c": 17.7}}, "on_the_0_K_Fermi_surface": {"electron_phonon_coupling": 0.279, "transport_coupling": {"along a": 0.268, "along c": 0.267}, "log_mean_phonon_meV": 8.46, "squared_plasma_energy_eV2": {"along a": 30.2, "along c": 67.6}}}, "PBEsol": {"resistivity_uohm_cm": {"295 K": {"along a": 8.8, "along c": 4.45, "mean": 6.64}, "373 K": {"along a": 11.3, "along c": 5.64, "mean": 8.46}, "673 K": {"along a": 20.9, "along c": 10.2, "mean": 15.5}}, "at_295_K": {"mean_free_path_nm": {"along a": 16.7, "along c": 18.6}, "current_weighted_mean_free_path_nm": {"along a": 18.1, "along c": 18.7}}, "on_the_0_K_Fermi_surface": {"electron_phonon_coupling": 0.237, "transport_coupling": {"along a": 0.223, "along c": 0.242}, "log_mean_phonon_meV": 8.94, "squared_plasma_energy_eV2": {"along a": 30.1, "along c": 62.3}}}, "RPBE": {"resistivity_uohm_cm": {"295 K": {"along a": 11.7, "along c": 4.9, "mean": 7.99}, "373 K": {"along a": 14.8, "along c": 6.21, "mean": 10.1}, "673 K": {"along a": 26.7, "along c": 11.3, "mean": 18.3}}, "at_295_K": {"mean_free_path_nm": {"along a": 13.8, "along c": 17.6}, "current_weighted_mean_free_path_nm": {"along a": 15.4, "along c": 17.4}}, "on_the_0_K_Fermi_surface": {"electron_phonon_coupling": 0.287, "transport_coupling": {"along a": 0.275, "along c": 0.256}, "log_mean_phonon_meV": 7.81, "squared_plasma_energy_eV2": {"along a": 27.3, "along c": 61.1}}}, "r²SCAN with spin–orbit coupling": {"resistivity_uohm_cm": {"295 K": {"along a": 10.4, "along c": 4.73, "mean": 7.45}, "373 K": {"along a": 13.3, "along c": 6.01, "mean": 9.46}, "673 K": {"along a": 24.1, "along c": 10.9, "mean": 17.2}}, "at_295_K": {"mean_free_path_nm": {"along a": 14.7, "along c": 17.4}, "current_weighted_mean_free_path_nm": {"along a": 16.3, "along c": 17.4}}, "on_the_0_K_Fermi_surface": {"electron_phonon_coupling": 0.28, "transport_coupling": {"along a": 0.269, "along c": 0.269}, "log_mean_phonon_meV": 8.47, "squared_plasma_energy_eV2": {"along a": 29.7, "along c": 66.0}}}}, "mean_resistivity_at_295_K": {"range_across_methods_as_percent_of_their_mean": 18.0, "over_copper's_in_the_same_functional": {"r²SCAN": 4.38, "PBEsol": 4.09, "RPBE": 4.28, "r²SCAN with spin–orbit coupling": 4.49}}, "convergence_in_r²SCAN_at_295_K": {"meshes": {"electrons": [12, 12, 12], "phonons": [3, 3, 3], "scattering": [12, 12, 12]}, "compared_with": "only a scattering mesh of half the divisions", "largest_change_of_the_resistivity_along_an_axis_percent": -1.6}, "run_times": ["r²SCAN relaxation of the crystal, with a search for lower electronic states, in the DFT code (6 atoms): 112 s on 32 vCPUs (Intel Xeon).", "PBEsol relaxation of the crystal, with a search for lower electronic states, in the DFT code (6 atoms): 46 s on 32 vCPUs (AMD EPYC 9755).", "RPBE relaxation of the crystal, with a search for lower electronic states, in the DFT code (6 atoms): 29 s on 32 vCPUs (AMD EPYC).", "r²SCAN phonons and phonon-limited resistivity, in the DFT code, 2 runs (6 atoms): 2,657 to 3,519 s each on 32 vCPUs (AMD EPYC 9755).", "PBEsol phonons and phonon-limited resistivity, in the DFT code (6 atoms): 2,114 s on 32 vCPUs (AMD EPYC 9755).", "RPBE phonons and phonon-limited resistivity, in the DFT code, 2 runs (6 atoms): 2,085 to 2,964 s each on 32 vCPUs (AMD EPYC 9755).", "r²SCAN with spin–orbit coupling phonons and phonon-limited resistivity, in the DFT code, in which at least one calculation stopped for want of memory, 2 runs: 5,540 to 19,215 s each on 32 vCPUs (AMD EPYC, AMD EPYC 9755).", "r²SCAN with spin–orbit coupling phonons and phonon-limited resistivity, in the DFT code, 2 runs (6 atoms): 343 to 465 s each on one H100.", "PBEsol phonons and phonon-limited resistivity, in the DFT code (6 atoms): 113 s on one H100."]}